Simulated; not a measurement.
{"formula": "CaPd2As2", "space_group": "P4/nmm", "property": "optical response and colour of a metal", "method": {"name": "r²SCAN", "program": "dft", "known_error": "In our tests on 21 metals, its reflectance near 633 nm missed the measured one by 4 percentage points in the median, but by 19 to 28 in copper, TiN and AuAl₂, and in an earlier test by 38 in VN."}, "notes": ["The spectrum is that of independent particles, without local fields or spin–orbit coupling. The free electrons' damping isn't calculated, but taken as 0.1 eV. The transitions between bands are smeared by 0.1 eV, and their lifetimes, which would smooth peaks and dips, are left out.", "A reflectance is a flat surface's at normal incidence, and the colour is that of its mirror reflection in daylight. They and ε are means over polarisations. The film is free-standing and has that mean ε, and the sunlight is AM1.5G. The sphere is far smaller than the wavelength, and a value for a range is a mean over photon energy. The dip is the lowest clear local minimum from 390 to 750 nm, and its place is only rough.", "The lowest plasmon is taken as the first energy at which ε₁ rises through zero with an ε₂ under 2, or under 5 if that zero is sharp. The strongest peak of energy loss can lie far higher. Over 8 eV ε₁ often grazes zero, so the plasmon can be many eV wide, and another zero could have counted. Its energy hasn't been tested against measurement."], "values": {"unscreened_plasma_energy_of_free_electrons_eV": 4.14, "least_unscreened_plasma_energy_over_polarisations_eV": 3.41, "polarisation_of_plasmon_and_onset": "across c", "lowest_plasmon_eV": 14.77, "interband_onset_eV": null, "reflectance_percent": {"450 nm": 28, "550 nm": 58, "633 nm": 66, "650 nm": 67}, "permittivity_at_633_nm": {"ε1": -8.9, "ε2": 9.5}, "dip_in_reflectance": {"wavelength_nm": 440, "reflectance_percent": 27}, "interband_ε2": {"0.5 eV": 70, "0.75 eV": 55, "1 eV": 34, "1.25 eV": 30, "1.5 eV": 21, "2 eV": 8.8, "3 eV": 6.3, "5 eV": 6.4}, "plasmonic_quality_−ε1/ε2_at_633_nm": 0.94, "colour_CIELAB": {"L*": 80, "a*": 0, "b*": 31, "C*": 31}, "sunlight_absorbed_by_an_opaque_piece_percent": 38, "daylight_through_a_10_nm_film_percent": 50, "width_of_hyperbolic_range_eV": 0.0, "absorption_of_a_small_sphere_in_water_um2_per_um3": {"400 to 700 nm": 31, "700 to 1350 nm": 4.8}, "mean_interband_ε2_from_800_to_2500_nm": 42}, "structure": {"origin_choice": 2, "cell": {"a": 4.339, "c": 10.145}, "sites": [["Ca", "2c", 0.25, 0.25, 0.2483], ["Pd", "2a", 0.75, 0.25, 0], ["Pd", "2c", 0.25, 0.25, 0.6265], ["As", "2b", 0.75, 0.25, 0.5], ["As", "2c", 0.25, 0.25, 0.8661]], "relaxed_in": "r²SCAN", "starting_structure": "a calculated one from the Alexandria database"}, "ground_state": {"method": "r²SCAN", "program": "dft", "energy_above_hull_meV_per_atom": 35, "magnetic_order": "none"}, "notes_on_the_results": {"notes": ["The free electrons' plasma energy is 4.14 eV (4.5 across c and 3.4 along c). The plasmon is given for light polarised across c, where the crystal conducts best. That polarisation's ε₁ first rises through zero at 2.56 eV, but with an ε₂ of 4.4 that is too damped to count as a plasmon. With such a loss a zero counts only if its width is under a fifth of its energy, and this one's width is 0.58 eV. The lowest zero that is sharp, or has little loss, is the plasmon at 14.77 eV. By axis, the lowest plasmons are: none under 8 eV (a zero at 2.56 eV is too damped) across c and 2.81 eV (a zero at 0.44 eV is too damped) along c.", "Up to 8 eV, the mean ε₂ of the transitions between bands has local peaks of 76 at 0.6 eV and 8.2 at 3.4 eV. For light polarised across c, the ε₂ of the transitions between bands is already over 1 at 0.3 eV, the lowest energy that is looked at, so no onset is given. A clear window, in which it stays under 1 just above the plasmon, is looked for only where the plasmon lies under 5 eV.", "Between 0.5 and 5 eV, a small sphere of it in water absorbs with its most prominent peak at 2.43 eV, where its cross-section for each volume is 49 μm² per μm³ and ε is −1.9 + 4.6i for the polarisation that absorbs most. The sphere's plasmon needs ε₁ near −3.5 and a small ε₂.", "From 6.70 eV to 7.06 eV, ε₁ is negative for one polarisation and positive for another, and that is the widest of several such stretches. But to count as hyperbolic it has to be larger in size than ε₂ in both, and no such range is 0.05 eV wide. Within that stretch it comes nearest at 6.92 eV, where ε is −0.36 + 5.3i across c and 0.72 + 4.8i along c.", "The remaining notes are on the crystal's structure and ground state.", "Another structure of this formula, one from the Materials Project in space group I4/mmm, lies 19 meV per atom below the crystal."]}, "run_times": {"this_property": ["r²SCAN single point with independent-particle optics (10 atoms, 294 k-points, 147-point k-mesh for the optics, 164 bands, k·p interpolation between the k-points): 2.4 min on 4 vCPUs (Intel Xeon)."]}}